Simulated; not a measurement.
{"formula": "Ni6AlSi", "space_group": "P4/mmm", "property": "magnetic ground state among collinear orders", "method": {"name": "r²SCAN", "program": "dft", "known_error": "On metals of V to Ni other than oxides and halides in our tests, it told rightly whether a magnet has a net moment or is an antiferromagnet in 82 of 96, made strong magnets' net moments 14% too large on average, and gave moments to 13 of 22 that have no magnetic order. Its competing phases and elements may have used one too. Put on one zero, their energies agreed within 0.13 meV per atom in nine of ten, but about one magnetic run in fifty ended in another state."}, "notes": ["The moments are spins alone, and a site's is that within a sphere whose radius is about 0.4 of its atom's shortest bond.", "A label such as Ni1 counts that element's sites, in the structure's order.", "Moments that are too large can reverse the polarisation's sign, as they do in iron.", "In our tests r²SCAN made most magnetic metals' net moments too large, a few by over half. A weak moment can be several times too large, and even a large one may not be real."], "caution": "Some of these results are doubtful; see the notes after them.", "values": {"magnetic_order": "ferromagnetic", "kind_of_order_is_decided_in_this_method": true, "net_moment_μB_per_formula_unit": 1.23, "magnetisation_T": 0.17, "site_moments_μB": {"Ni1": 0.26, "Ni2": 0.25, "Ni3": 0.25}, "spin_polarisation_at_fermi_level_percent": -72, "list_of_orders": [{"order": "parallel spins", "energy_meV_per_magnetic_atom": 0}, {"order": "no moments", "energy_meV_per_magnetic_atom": 10.7}]}, "structure": {"cell": {"a": 3.497, "c": 6.985}, "sites": [["Ni", "1a", 0, 0, 0], ["Ni", "1b", 0, 0, 0.5], ["Ni", "4i", 0, 0.5, 0.2569], ["Al", "1c", 0.5, 0.5, 0], ["Si", "1d", 0.5, 0.5, 0.5]], "relaxed_in": "r²SCAN", "starting_structure": "a calculated one from the Materials Project"}, "ground_state": {"method": "r²SCAN", "program": "dft", "energy_above_hull_meV_per_atom": 0}, "notes_on_the_results": {"notes": ["By their coarse meshes of k-points, the list's energies can be several meV off.", "The polarisation is averaged over about 0.1 eV, and is negative since it favours the minority spin.", "DFT often gives a metal weak moments that the real one lacks, so this one's may not be real.", "This is the lowest state found from seven collinear starts. The list's distances and energies, per Ni, are from rougher runs with fewer k-points, on the structure relaxed from parallel spins. With the two compared states relaxed and with the full k-points, the best other state lies 11.4 meV per Ni higher."]}}